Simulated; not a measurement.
{"formula": "Nb3Al2C", "space_group": "P4_132", "property": "dilute substitutional solute", "of": {"solute": "Cu"}, "method": {"name": "r²SCAN supercell, relaxed in a fixed cell and corrected for its strain", "program": "dft", "known_error": "In pure non-magnetic metals, plain r²SCAN missed 22 measured heats of solution by 0.13 eV on average and up to 0.5, 32 changes of volume by 0.6 Å³ and up to 3.8, with transition metals' the worst, and 18 bindings with a vacancy by 0.07 eV and up to 0.2, and all three heats at saturation were 0.3 to 0.7 eV too high; no compound was checked."}, "notes": ["One atom of Cu took the place of one of Al or Nb or C in a supercell of 48 atoms that repeats every 10.0 Å, and the atoms were relaxed in the fixed cell. Each of three unlike sites was calculated."], "structure": {"cell": {"a": 7.095}, "sites": [["Nb", "12d", 0.125, 0.2056, 0.4556], ["Al", "8c", 0.0708, 0.0708, 0.0708], ["C", "4a", 0.375, 0.375, 0.375]], "relaxed_in": "r²SCAN", "starting_structure": "a calculated one from the Materials Project"}, "values": {"replaces": "Al", "heat_of_solution_from_its_element_eV": -0.22, "chemical_potential_of_the_replaced_atom_for_that_heat_from_its_element_eV": -0.69, "heat_of_solution_at_saturation_eV": 0.25, "change_of_volume_Å3_per_solute_atom": -2.1}, "ground_state": {"method": "r²SCAN", "program": "dft", "energy_above_hull_meV_per_atom": 0, "magnetic_order": "none"}, "notes_on_the_results": {"notes": ["Its heat of solution on Al is −0.22 eV, counted from fcc Cu (space group Fm-3m), so dissolving it gives off heat. That is for the growth of the host that favours the solute most, with a chemical potential, counted from the element at 0 K, of −0.69 eV for Al, in equilibrium with solid Nb₂Al from the Materials Project and solid Nb₂C from the Materials Project. The heat would be 2.05 eV on Nb and 2.62 eV on C, in the growth that favours each. So those differences needn't be site preferences. The Cu prefers the site of Al to that of Nb by 2.55 eV where the host is grown poorest in Al, the site of Al to that of Nb by 2.07 eV where it is poorest in Nb, and the site of Al to that of Nb by 2.35 eV where it is poorest in C. At saturation the heat on Al is 0.25 eV, with chemical potentials, counted from the elements at 0 K, of −0.46 eV for Cu and −0.69 eV for Al, in equilibrium with solid Nb₂CuAl₃ from OQMD and solid Nb₂C from the Materials Project. That heat depends on how stable solid Nb₂CuAl₃ really is, for which only a predicted structure was used. The higher the heat at saturation, the less dissolves.", "With the Cu on Al, relaxing moves the nearest atoms: 3 Al by 0.12 Å inwards; 9 Nb by 0.01 Å outwards on average. The Cu stays on the site, and as nearest neighbours has 3 Al at 2.50 Å and 9 Nb at 2.93 to 3.05 Å. By the cell's stress and the host's bulk modulus, each atom of Cu would shrink the crystal by 2.1 Å³, or 14% of a mean atom's volume. The Cu has next to no moment.", "On Nb the Cu would change the volume by −4.2 Å³, and has 2 C at 2.15 Å. On C it would change the volume by +15.1 Å³, and has 6 Nb at 2.41 Å.", "No site between the atoms was calculated. Each cell was relaxed again after the Cu had been pushed 0.3 Å off its place, so that no symmetry could hold it. That gained no more than 0.02 eV. A lower form may still have been missed. Zero-point motion and the entropy of vibrations are left out."]}, "run_times": {"this_property": ["Choice of a supercell: 2 s on 16 vCPUs (Intel Xeon).", "r²SCAN single point, 9 runs: from 13 s (24 atoms, 432 k-points) to 1.8 min (48 atoms, 6×6×6 k-mesh) on 16 vCPUs (AMD EPYC), summing to 6.3 min.", "r²SCAN relaxation in a fixed cell, 9 runs (48 atoms, 3×3×3 k-mesh): from 17 s (4 steps) to 58 s (6 steps) on 16 vCPUs (AMD EPYC), summing to 5.0 min.", "Together these used 3.0 vCPU-hours.", "Its runs, timed or not, include those on the perfect crystal, but not any shared ones behind its elements' energies and its competing phases."]}}